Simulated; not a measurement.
{"material": "amorphous Si₃₈Hf₃₄Al₂₈ oxide", "family": "amorphous high-κ oxides", "design": {"base": "Al", "second": "Si", "second_percent": 38, "third": "Hf", "third_percent": 34, "fourth": null, "fourth_percent": 0, "nitrogen": 0}, "nominal_atomic_percent": {"Al": 9.79, "Hf": 11.89, "O": 65.03, "Si": 13.29}, "method": "One cell of this glass, which learned potentials quenched from the melt and DFT then relaxed. One cell's values scatter about the glass's. Springs kept the hot anions from pairing. So fast a quench leaves more disorder than a real glass has, and the composition may really crystallise or unmix. VASP then calculated the cells in r²SCAN+rVV10 at one k-point, without spin. A cell counts as relaxed if no force is over 0.15 eV/Å. A learned potential proposes how the ions follow a strain or a field, and directions in which it slides are pinned. That can leave one cell's modulus a fifth too high. The moduli are Voigt's averages, an upper bound. Neighbours are counted within 1.32 times the cation's usual distance to its three nearest anions, and their means are over the cations. The mean bond length averages each kind of bond's median. The formation energy is from the elements' crystals and molecules, whose runs had their own cutoff and k-meshes, with no correction. The electrons' responses are plain r²SCAN's. The spectrum is of independent electrons on a finer mesh, with the empty bands raised by HSE06's shift. Tauc's line is fitted where α is 30,000 to 200,000 per cm, and no gap is given where it ends well below the cells' lowest transitions. The index is at 633 nm, from ε∞ in a finite field, with that spectrum's dispersion.", "check_against_measurements": {"summary": "Against measurements on dense films and bulk glasses of oxides and oxynitrides, this method's mean error, and its root-mean-square error in a change, were: density 1% low and 5% (45 cases); Young's modulus 18% low and 21% (29 cases); index 1% high and 3% (34 cases); dielectric constant κ 3% low and 37% (76 cases); Tauc gap 13% low and 23% (31 cases, and 1 with no value). Over amorphous materials of all sorts, they were 1% high and 2% for 50 bond lengths, and 1% high and 13% for 53 coordination numbers. No formation energy or thermal conductivity was compared.", "properties": {"density": {"bar": "met", "least_change_taken_as_resolved": "12%"}, "Young's modulus": {"bar": "missed, with an error in a change of 21% (23% among films), against a bar of 11% and 64% for predicting no change", "least_change_taken_as_resolved": "26%"}, "refractive index": {"bar": "missed, with an error in a change of 4.1% among films, against a bar of 3.5% and 19% for predicting no change", "least_change_taken_as_resolved": "7%"}, "dielectric constant κ": {"bar": "missed, with an error in a change of 37% (45% among films), against a bar of 15% and 90% for predicting no change", "least_change_taken_as_resolved": "57%"}, "Tauc gap": {"bar": "missed, with an error in a change of 23%, against a bar of 9% and 39% for predicting no change", "least_change_taken_as_resolved": "26%"}, "mean bond length": {"bar": "missed, with an error in a change of 2.7% among films, against a bar of 2% and 22% for predicting no change", "least_change_taken_as_resolved": "4%"}, "mean coordination number": {"bar": "missed, with an error in a change of 13% (15% among films), against a bar of 10% and 69% for predicting no change", "least_change_taken_as_resolved": "17%"}}}, "atoms_in_the_cell": {"Al": 10, "Hf": 12, "O": 65, "Si": 13}, "density_g_per_cm3": 4.74, "youngs_modulus_gpa": 89.15, "mean_coordination": 4.829, "mean_bond_length_angstrom": 1.876, "formation_energy_ev_per_atom": -3.248, "static_dielectric_constant": 7.89, "refractive_index": 1.705, "tauc_gap_ev": 6.042, "bulk_modulus_gpa": 62.607, "shear_modulus_gpa": 35.302, "electronic_dielectric_constant": 2.853, "hse06_gap_between_levels_at_gamma_ev": 5.885, "failures": [], "structure_from_the_learned_potential": {"cubic_cell_side_angstrom": 11.033, "positions_angstrom": {"Al": [[8.618, 3.883, 10.009], [4.702, 8.796, 6.27], [10.681, 7.972, 7.153], [1.855, 6.593, 0.689], [2.682, 2.227, 10.316], [1.241, 6.54, 3.311], [0.311, 1.747, 5.155], [8.81, 5.792, 5.934], [8.671, 1.779, 5.154], [4.951, 0.344, 0.272]], "Hf": [[6.637, 7.445, 3.799], [3.82, 5.089, 9.905], [5.81, 2.821, 1.302], [5.992, 10.818, 3.695], [6.652, 5.749, 0.197], [9.511, 0.071, 7.959], [6.456, 9.519, 9.073], [5.628, 4.511, 4.295], [3.159, 3.622, 6.732], [10.709, 2.377, 2.474], [2.553, 3.827, 3.025], [5.502, 6.185, 7.376]], "O": [[3.724, 1.646, 0.555], [5.392, 5.99, 3.121], [10.026, 9.535, 7.147], [8.153, 5.45, 4.293], [7.606, 2.963, 5.856], [7.899, 3.387, 8.483], [8.417, 8.37, 3.788], [2.983, 6.688, 10.444], [7.735, 8.049, 9.425], [6.137, 6.343, 5.453], [10.298, 3.542, 10.324], [5.803, 0.78, 1.89], [1.606, 0.216, 5.286], [4.759, 0.011, 9.32], [7.002, 3.678, 2.905], [7.553, 0.642, 4.42], [3.728, 5.161, 7.93], [4.97, 4.496, 0.443], [2.117, 7.31, 4.573], [4.497, 3.314, 2.829], [5.673, 4.151, 6.763], [5.992, 1.74, 10.476], [7.799, 6.184, 7.418], [9.531, 4.016, 2.166], [1.352, 7.946, 7.051], [3.904, 2.631, 9.025], [3.619, 10.077, 6.518], [1.313, 1.313, 9.952], [5.93, 9.0, 2.515], [1.958, 10.254, 2.9], [8.376, 5.668, 10.0], [1.282, 10.179, 0.317], [2.042, 3.922, 10.191], [0.934, 4.875, 4.14], [11.017, 9.161, 4.431], [1.75, 8.006, 1.694], [10.137, 4.757, 6.285], [3.808, 9.658, 1.045], [1.733, 5.448, 6.484], [5.46, 7.357, 0.533], [7.604, 10.777, 8.24], [3.393, 1.699, 6.513], [1.149, 3.093, 6.162], [9.811, 7.281, 5.676], [10.6, 6.972, 3.129], [1.088, 3.416, 1.369], [0.434, 5.766, 0.177], [3.634, 4.239, 4.923], [5.728, 5.813, 9.35], [2.317, 5.65, 2.164], [6.016, 1.794, 7.705], [4.28, 0.431, 4.406], [1.425, 2.333, 3.654], [9.942, 2.708, 4.368], [5.658, 8.336, 7.692], [6.04, 9.869, 0.054], [10.749, 0.549, 3.727], [10.056, 7.017, 8.441], [3.844, 7.232, 6.44], [5.792, 9.029, 4.919], [10.606, 1.054, 1.017], [9.95, 1.229, 6.348], [10.256, 10.889, 9.747], [7.42, 3.777, 0.306], [7.741, 6.092, 1.906]], "Si": [[5.282, 8.822, 1.052], [8.278, 4.79, 2.756], [3.274, 0.342, 5.674], [0.567, 4.196, 11.003], [0.323, 0.368, 10.796], [0.81, 10.454, 4.013], [5.183, 1.566, 9.05], [6.879, 3.103, 7.271], [9.925, 7.984, 4.155], [2.17, 9.532, 1.469], [0.553, 4.574, 5.701], [2.248, 7.025, 6.134], [8.542, 6.782, 8.813]]}}, "structure_relaxed_by_dft": {"cubic_cell_side_angstrom": 11.017, "positions_angstrom": {"Al": [[8.608, 3.867, 9.994], [4.694, 8.79, 6.251], [10.666, 7.97, 7.146], [1.848, 6.578, 0.681], [2.677, 2.219, 10.296], [1.237, 6.523, 3.29], [0.322, 1.754, 5.155], [8.784, 5.789, 5.936], [8.666, 1.79, 5.139], [4.949, 0.342, 0.275]], "Hf": [[6.63, 7.424, 3.782], [3.822, 5.072, 9.891], [5.819, 2.809, 1.311], [5.993, 10.791, 3.69], [6.647, 5.742, 0.19], [9.486, 0.077, 7.941], [6.426, 9.504, 9.062], [5.629, 4.491, 4.306], [3.148, 3.637, 6.727], [10.699, 2.367, 2.471], [2.563, 3.815, 3.029], [5.489, 6.192, 7.364]], "O": [[3.713, 1.632, 0.549], [5.381, 5.969, 3.123], [10.001, 9.528, 7.116], [8.15, 5.441, 4.291], [7.589, 2.975, 5.829], [7.876, 3.384, 8.467], [8.401, 8.367, 3.802], [2.981, 6.675, 10.425], [7.695, 8.023, 9.443], [6.154, 6.337, 5.451], [10.291, 3.518, 10.288], [5.797, 0.769, 1.888], [1.604, 0.23, 5.274], [4.749, 0.006, 9.294], [7.004, 3.669, 2.906], [7.552, 0.654, 4.404], [3.719, 5.178, 7.915], [4.973, 4.482, 0.45], [2.111, 7.303, 4.549], [4.51, 3.298, 2.835], [5.651, 4.144, 6.746], [5.99, 1.735, 10.457], [7.787, 6.182, 7.421], [9.53, 4.013, 2.155], [1.353, 7.942, 7.036], [3.909, 2.644, 9.015], [3.606, 10.065, 6.505], [1.309, 1.305, 9.927], [5.937, 8.984, 2.504], [1.949, 10.245, 2.894], [8.378, 5.647, 9.989], [1.277, 10.152, 0.309], [2.043, 3.917, 10.176], [0.936, 4.866, 4.131], [10.999, 9.152, 4.433], [1.723, 7.98, 1.702], [10.114, 4.754, 6.294], [3.789, 9.617, 1.058], [1.733, 5.444, 6.464], [5.433, 7.327, 0.545], [7.579, 10.759, 8.227], [3.393, 1.71, 6.506], [1.146, 3.091, 6.159], [9.805, 7.265, 5.679], [10.577, 6.953, 3.132], [1.092, 3.398, 1.365], [0.424, 5.75, 0.18], [3.631, 4.236, 4.915], [5.72, 5.811, 9.34], [2.319, 5.63, 2.15], [6.004, 1.789, 7.677], [4.282, 0.442, 4.395], [1.428, 2.332, 3.656], [9.942, 2.727, 4.37], [5.646, 8.325, 7.672], [6.018, 9.844, 0.055], [10.723, 0.559, 3.719], [10.043, 7.033, 8.448], [3.844, 7.222, 6.406], [5.784, 9.026, 4.907], [10.59, 1.044, 1.011], [9.938, 1.241, 6.342], [10.224, 10.866, 9.726], [7.416, 3.766, 0.306], [7.719, 6.093, 1.915]], "Si": [[5.264, 8.796, 1.056], [8.276, 4.787, 2.754], [3.27, 0.355, 5.663], [0.566, 4.179, 10.986], [0.318, 0.356, 10.771], [0.803, 10.447, 4.008], [5.181, 1.562, 9.029], [6.862, 3.103, 7.248], [9.91, 7.972, 4.161], [2.155, 9.507, 1.47], [0.541, 4.566, 5.692], [2.246, 7.021, 6.112], [8.529, 6.778, 8.817]]}}, "run_times": ["melt and quench on the learned potential PET-MAD-S 1.6 (with VASP's single points, to correct its pressure), 6 runs (100 to 103 atoms): 6,650 to 7,931 s each on 4 vCPUs (AMD EPYC).", "r²SCAN+rVV10 relaxation in VASP, 6 runs (100 to 103 atoms): 306 to 865 s each on 16 vCPUs (AMD EPYC, Intel Xeon).", "r²SCAN response to a field in VASP, 4 runs (100 to 103 atoms): 1,461 to 4,076 s each on 16 vCPUs (AMD EPYC, Intel Xeon).", "r²SCAN+rVV10 force constants in VASP, 4 runs (100 to 103 atoms): 805 to 1,454 s each on 16 vCPUs (AMD EPYC).", "r²SCAN+rVV10 elastic constants in VASP, 6 runs (100 to 103 atoms): 812 to 1,258 s each on 16 vCPUs (AMD EPYC, Intel Xeon).", "HSE06 levels in VASP, 4 runs (100 to 103 atoms): 187 to 260 s each on 16 vCPUs (AMD EPYC, Intel Xeon).", "r²SCAN optical spectrum in VASP, 4 runs (100 to 103 atoms): 646 to 825 s each on 16 vCPUs (AMD EPYC, Intel Xeon)."]}